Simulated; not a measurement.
{"property": "how strain changes a hop's barrier", "host": "zircon-type HfSiO4", "formula": "HfSiO4", "defect": "an interstitial Ge", "symbol": "Ge_i", "method": "Plane-wave PAW DFT, in a supercell of 180 sites with one k-point away from Γ, Gaussian smearing of 0.01 eV and no symmetry, at 0 K and without vibrations, dispersion or spin–orbit coupling. The starts are the lowest form and the highest saddle of the lowest path for long-range travel that a search with elastic bands had found in r²SCAN, without strain and with an older build. r²SCAN relaxed the atoms to 0.005 eV/Å without strain, and to 0.01 at each strain of the series. The saddle, to twice those forces, came from a minimum-mode search that tested its curvature and order once but not its ends, and was mostly followed by relaxations across that mode and our own Newton steps along it. HSE06 and PBEsol each moved the atoms again, without strain. Each method has its own lattice and elastic constants, and its cutoff's middle is 570 eV in r²SCAN, 510 eV in HSE06 and 510 eV in PBEsol. Each relaxed cell was searched for lower electronic states. A strained one starts from the unstrained structure and magnetic order, so another form may come lower under strain. Dipoles come from the stress less the perfect supercell's, averaged over the defect's own symmetry. Charged formation energies have Kumagai and Oba's correction, with r²SCAN's static permittivity and its slope in the strain. Their dipoles take the band edge's own slope, in place of the program's estimated offset. A barrier is a plain difference of energies.", "known_error": "This kind missed its check against measurements. The main methods missed five measured migration volumes, all small, by 93% of their mean size on average. Only one was in a host with a gap, germanium, where r²SCAN has the right sign but over twice the size. No saddle's anisotropy was checked. A migration volume can depend on the supercell's size, mostly in oxides and Ge. In r²SCAN a larger supercell changed 13 of 77 migration volumes by over 10% and 0.5 Å³, with a median of 19% among those. Ten of them were among the 32 in oxides, and two among the five in Ge.", "definitions": "Strain and stress are positive in tension. The conventional cell's a lies along x and its b in the plane of x and y, and tensors are listed as xx, yy, zz, yz, xz and xy. The elastic dipole is minus the formation energy's slope in the strain, with the atoms' chemical potentials fixed. The relaxation volume is that energy's slope in the pressure, where 1 Å³ is 6.24 meV/GPa. It's the crystal's change of volume at a fixed number of sites. An atom's listed neighbours are only its nearest, and may leave out bonds that are over about a tenth longer. A charged defect's values depend on where its electrons go, and have the Fermi level tied to the valence band's top unless they name the conduction band. Where a strain splits either edge, dipoles and slopes take its mean. The barrier is the saddle's energy over the lowest form's, which needn't lie beside it, and leaves out the defect's formation. The migration dipole is the saddle's less the mean over the lowest form's orientations, and a positive migration volume means that pressure raises the barrier. Under biaxial strain the crystal is a film on the named plane with a free face, and under uniaxial stress a bar along the named direction with free sides, both by linear elasticity. Slopes are for the printed orientation under each equivalent plane or direction. The series takes at each sign the one that lowers the energy most, as if the defect could turn, and does so for the form and the saddle separately, so it gives the easiest copy of this hop, which needn't be enough for long-range travel. The barrier's slopes hold only while a strain splits the lowest form's orientations by less than kT.", "notes": ["In the search its energy depended noticeably on the supercell's size.", "Another saddle on the path lay within 0.15 eV of this one, and could become the highest under strain.", "This charge needn't be the stable one at a given Fermi level.", "Without strain, one such path runs only along one line, or any equivalent one, and the search found none as low that spreads further."], "host_crystal": {"space_group": "I4_1/amd", "a_b_c_Å": {"r²SCAN": [6.581, 6.581, 5.971], "HSE06": [6.591, 6.591, 5.958], "PBEsol": [6.582, 6.582, 5.965]}, "volume_per_atom_Å3": {"r²SCAN": 10.78, "HSE06": 10.78, "PBEsol": 10.77}, "bulk_modulus_GPa": {"r²SCAN": 235, "HSE06": 231, "PBEsol": 226}, "elastic_constants_in_r²SCAN_GPa": {"C11": 448, "C12": 69, "C13": 156, "C33": 501, "C44": 117, "C66": 53}, "band_gap_eV": {"r²SCAN": 5.99, "HSE06": 7.24, "PBEsol": 5.37}, "gap_under_pressure_meV_per_GPa": {"r²SCAN": 24.8, "HSE06": 24.6, "PBEsol": 22.8}}, "lowest_form": {"charge": 4, "net_spin_μB": 0, "structure_in_r²SCAN": {"point_group_within_0.1_Å": "2", "in_words": "One Ge lies between the sites, with 4 O at 1.69 to 1.83 Å. One Si lies between the sites, with 4 O at 1.59 to 1.69 Å. A site of Si, which in the perfect crystal has 4 neighbours at a mean 1.62 Å, is empty, with 4 O at 1.72 to 1.77 Å from its middle. The host's other largest moves are O by 0.43 Å, O by 0.42 Å, O by 0.34 Å and O by 0.33 Å.", "nearest_atoms_Å": ["Ge -1.22 1.23 0.00", "Si 1.24 -1.25 0.00", "O 1.25 -0.15 -1.14", "O 0.14 -1.26 1.14", "O 2.85 -1.20 0.52", "O 1.19 -2.86 -0.52", "O -0.03 1.33 1.20", "O -1.32 0.04 -1.20", "O -1.22 2.99 -0.50", "O -2.98 1.23 0.50"]}, "Bader_charges_and_volumes_in_r²SCAN": "Ge +2.47 e and 7.2 Å³; Si +3.31 e and 2.8 Å³; the perfect host's Hf +2.81 e and 9.4 Å³; the perfect host's O -1.53 e and 13.1 Å³; the perfect host's Si +3.32 e and 2.8 Å³", "elastic_dipole_eV": {"r²SCAN": [22.0, 22.0, 28.4, 0.6, 0.6, 1.9], "HSE06": [22.0, 22.0, 29.3, 0.7, 0.7, 1.7], "PBEsol": [20.6, 20.6, 27.3, 0.6, 0.6, 2.0]}, "relaxation_volume_Å3": {"r²SCAN": 16.0, "HSE06": 16.4, "PBEsol": 15.7}, "relaxation_volume_with_the_Fermi_level_at_the_conduction_band_Å3": {"r²SCAN": 31.9, "HSE06": 32.1, "PBEsol": 30.3}}, "saddle": {"charge": 4, "net_spin_μB": 0, "structure_in_r²SCAN": {"point_group_within_0.1_Å": "1", "in_words": "One Ge lies between the sites, with 4 O at 1.69 to 1.81 Å. One Si lies between the sites, with 2 O at 1.58 to 1.60 Å and 2 O at 1.76 to 1.81 Å. A site of Si, which in the perfect crystal has 4 neighbours at a mean 1.62 Å, is empty, with 4 O at 1.64 to 1.80 Å from its middle. The host's other largest moves are O by 0.57 Å and O by 0.33 Å.", "nearest_atoms_Å": ["Si 0.73 -1.29 -0.37", "Ge -0.99 1.29 0.22", "O 1.54 -0.06 -0.95", "O 0.21 -1.32 1.14", "O -0.98 0.05 -0.96", "O 0.25 1.33 1.37", "O 0.08 -1.89 -1.90", "O 1.39 -2.98 -0.30", "O -0.96 3.01 -0.36", "O -2.75 1.20 0.65"]}, "Bader_charges_and_volumes_in_r²SCAN": "Ge +2.47 e and 7.0 Å³; Si +3.29 e and 2.9 Å³", "elastic_dipole_eV": {"r²SCAN": [18.2, 23.7, 26.3, 6.2, 1.3, 2.4], "HSE06": [18.0, 23.4, 27.4, 6.5, 1.3, 2.4], "PBEsol": [17.3, 22.6, 25.6, 5.7, 1.2, 2.0]}, "relaxation_volume_Å3": {"r²SCAN": 15.1, "HSE06": 15.4, "PBEsol": 15.0}, "relaxation_volume_with_the_Fermi_level_at_the_conduction_band_Å3": {"r²SCAN": 31.0, "HSE06": 31.1, "PBEsol": 29.7}}, "hop": {"largest_moves_between_its_ends": "Si by (1.2, -0.6, 0.5) Å and O by (0.0, -0.3, -0.8) Å", "barrier_eV": {"r²SCAN": 1.21, "HSE06": 1.19, "PBEsol": 1.08}, "migration_dipole_eV": {"r²SCAN": [-3.8, 1.7, -2.0, 6.2, 1.3, 2.4], "HSE06": [-4.0, 1.4, -1.9, 6.5, 1.3, 2.4], "PBEsol": [-3.3, 2.0, -1.6, 5.7, 1.2, 2.0]}, "migration_volume_Å3": {"r²SCAN": -0.9, "HSE06": -1.0, "PBEsol": -0.6}, "slopes_of_the_barrier": {"meV_per_%_of_biaxial_strain": {"(0 0 1)": {"r²SCAN": 8, "HSE06": 14, "PBEsol": 3}}, "meV_per_%_of_strain_under_uniaxial_stress": {"[1 0 0]": {"r²SCAN": 33, "HSE06": 35, "PBEsol": 30}, "[0 1 0]": {"r²SCAN": -25, "HSE06": -22, "PBEsol": -27}}}, "classical_rates_with_an_assumed_prefactor_of_1e13_per_s": {"at_400_°C": {"log10_of_hops_per_s": {"r²SCAN": 3.9, "HSE06": 4.1, "PBEsol": 4.9}, "factor_at_1_GPa_of_pressure": {"r²SCAN": 1.1, "HSE06": 1.1, "PBEsol": 1.1}, "range_of_the_methods_in_decades": 1.0}}}, "agreement_of_the_methods": "Each of the defect's volumes and slopes has 3 methods. Of the 8 that aren't close to zero, they agree on every sign, and their range is a median 10% of the largest size.", "series_in_r²SCAN": {"hydrostatic_pressure": {"volume_change_%": [-1.5, 0.0, 1.5], "pressure_GPa": [3.67, 0.0, -3.39], "lowest_form": {"mean_distance_from_Ge_to_its_4_nearest_O_Å": [1.76, 1.763, 1.766]}, "saddle": {"mean_distance_from_Ge_to_its_4_nearest_O_Å": [1.753, 1.757, 1.76]}, "barrier_eV": [1.197, 1.212, 1.233]}, "biaxial_strain_on_(0 0 1)": {"strain_%": [-2.0, -1.0, 0.0, 1.0, 2.0], "stress_GPa": [-9.27, -4.41, 0.0, 3.98, 7.53], "volume_change_per_unit_strain": 1.38, "lowest_form": {"mean_distance_from_Ge_to_its_4_nearest_O_Å": [1.759, 1.761, 1.763, 1.765, 1.766]}, "saddle": {"mean_distance_from_Ge_to_its_4_nearest_O_Å": [1.752, 1.754, 1.757, 1.76, 1.762]}, "barrier_eV": [1.213, 1.21, 1.212, 1.225, 1.247]}, "uniaxial_stress_along_[1 0 0]_unless_another_is_named": {"strain_%": [-1.0, 0.0, 1.0], "stress_GPa": [-4.13, 0.0, 3.83], "volume_change_per_unit_strain": 0.65, "lowest_form": {"mean_distance_from_Ge_to_its_4_nearest_O_Å": [1.762, 1.763, 1.764]}, "saddle": {"direction": ["[1 0 0]", null, "[0 1 0]"], "mean_distance_from_Ge_to_its_4_nearest_O_Å": [1.755, 1.757, 1.758]}, "barrier_eV": [1.184, 1.212, 1.184]}}, "run_times": ["r²SCAN relaxation and search for lower states of the perfect supercell, in the DFT code (180 atoms): 201 s on 16 vCPUs (AMD EPYC).", "r²SCAN relaxation and search for lower states, in the DFT code (181 atoms): 390 s on 16 vCPUs (AMD EPYC 9755).", "r²SCAN relaxations and searches for lower states under strain of the perfect supercell, in the DFT code, 4 runs (180 atoms): 239 to 641 s each on 16 vCPUs (AMD EPYC).", "r²SCAN relaxations and searches for lower states under strain, in the DFT code (181 atoms): 1,939 s on 16 vCPUs (Intel Xeon 6975P-C).", "r²SCAN saddle search and search for lower states, in the DFT code (181 atoms): 1,213 s on 16 vCPUs (AMD EPYC 9755).", "r²SCAN saddle searches and searches for lower states under strain, in the DFT code (181 atoms): 5,695 s on 16 vCPUs (Intel Xeon Platinum 8488C).", "HSE06 relaxation and search for lower states of the perfect supercell, in the DFT code (180 atoms): 38 s on one H200.", "HSE06 relaxation and search for lower states, in the DFT code (181 atoms): 42 s on one H100.", "HSE06 saddle search and search for lower states, in the DFT code (181 atoms): 47 s on one H100.", "PBEsol relaxation and search for lower states of the perfect supercell, in the DFT code (180 atoms): 111 s on 8 vCPUs (AMD EPYC).", "PBEsol relaxation and search for lower states, in the DFT code (181 atoms): 168 s on 8 vCPUs (AMD EPYC 9755).", "PBEsol saddle search and search for lower states, in the DFT code (181 atoms): 411 s on 8 vCPUs (AMD EPYC 9755)."]}